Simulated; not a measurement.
{"step": "SiH2Cl* → SiH2* + Cl*", "face": "δ-Ni₂Si(100)", "about": "Part of a network of reactions for the thermal atomic layer deposition of Ni2Si on itself. The slab was cut from the crystal at rev-vdW-DF2's lattice (a = 5.016, b = 3.715, c = 7.040 Å), and is 6.9 Å thick, with its lowest 44% of atoms held and Ni outermost. In rev-vdW-DF2 it had the lowest surface energy, by only 1 to 3%, of 57 endings of 9 low-index faces that aren't polar, each in its smallest cell, at chemical potentials midway between those of the film's equilibria with its two neighbouring solids. In rev-vdW-DF2's tests of this slab with Cl, CO and an adatom, a finer k-mesh than the energies' moved an energy of adsorption by up to 0.007 eV (0.5%), a wider cell (where the site was the same) by 0.009 eV (0.7%), and more held layers by 0.07 eV (5.0%), where the percentages are of those energies' mean size. The film is taken to be this form of the crystal, though it may grow in another, or be amorphous.", "method": "Plane-wave PAW DFT in our DFT code. rev-vdW-DF2 made the structures and vibrations, from starts that learned potentials proposed, and r²SCAN+rVV10, optB88-vdW and RPBE are single points on those structures. optB88-vdW is close kin to rev-vdW-DF2, so their agreement shows little, and RPBE has no dispersion, so it binds large fragments too weakly. A star marks what is adsorbed. Each fragment is alone in its cell on a clean face, where a film that grows is crowded and rough. Energies are electronic, with no zero-point energy unless they say so. The slab is Ni48Si24, with its lowest 32 atoms held, in a cell of 1.05 nm² by 22.5 Å, with a dipole correction. Its k-mesh is 2×2 shifted for structures and 3×3 for energies, which are extrapolated from a Gaussian smearing of 0.2 eV. Each energy had a search for lower electronic states. rev-vdW-DF2's also tested for a magnet, and the other methods have spin only where it found one. Wavenumbers are with the slab held still, so by the reduced mass the stretch of a bond to one of its atoms is too low, by up to about half where that atom is much the lighter. Reactants and products are each at their lowest found, and apart, from runs that aren't among those timed here. Atoms count as bonded within 1.22 times the sum of their covalent radii plus 0.1 Å, and hollows of different stacking aren't told apart.", "search": "The learned potential PET-MAD began 18 scans and 40 guesses with the bonds half made, and refined the lowest, which it also tried at 24 other places. Another learned potential climbed from 32 copies of the lowest tops. DFT tried 1 of the lowest paths, and a lower one may exist. Moves between sites and conformers are taken to be faster than the step. One calculator jumped between all these structures, which is the likely cause of any warning on its trajectory's energy.", "known_errors": ["Against 15 barriers of small molecules on Ru, Rh, Ir and NiAl, derived from measurements (three are those of functionals that match molecular beams, one of them RPBE), the mean absolute error was 0.41 eV (46% of the mean size) in rev-vdW-DF2, 0.50 (55%) in r²SCAN+rVV10, 0.35 (39%) in optB88-vdW and 0.16 (18%) in RPBE. On average rev-vdW-DF2 put the 7 from the gas 0.56 eV (77%) too low, the 5 splittings on the surface 0.29 eV (31%) too low and the 3 recombinations 0.28 eV (22%) too high. In rev-vdW-DF2, 29 differences between them of over 0.2 eV (0.87 on average) were 58% off, and 86% had the right sign. So rev-vdW-DF2 missed our pass mark (0.2 eV and 25%, with differences under 50% off and 85% right in sign). RPBE met it. Trends between faces are barely tested. No measured case had a halogen, a precursor or a large ligand, or was on Mo or a silicide.", "A random 162 steps were searched again on PET-MAD alone, about three times as hard and from another seed. In rev-vdW-DF2 its top was over 0.1 eV lower (about 14% of a typical barrier) in 24, and that much higher in 11. Only 10 of the lower ones were converged saddles that lead to the products, and those were at most 0.5 eV lower.", "As a test of the program alone, VASP made r²SCAN+rVV10 single points on the same structures for 1099 steps of smaller fragments without spin. Its barriers differed from our DFT code's by a mean 0.004 eV (0.6% of their mean size), and by at most 0.03."], "outcome": "The top is a saddle that was converged on DFT's forces, with a negative curvature along its mode. DFT relaxations from its two sides gave the structures before and after it. Those could stop at 0.05 eV/Å, so either may be a shelf and no true minimum.", "top_above_the_reactants_eV": {"rev-vdW-DF2": 0.41, "r²SCAN+rVV10": 0.47, "optB88-vdW": 0.41, "RPBE": 0.49, "range": "0.08 eV, 18% of their mean size (0.06 eV without RPBE)"}, "reaction_energy_eV": {"rev-vdW-DF2": 0.19, "r²SCAN+rVV10": 0.22, "optB88-vdW": 0.17, "RPBE": 0.29, "range": "0.12 eV, 55% of their mean size (0.05 eV without RPBE)", "signs": "agree"}, "rates": {"about": "By transition-state theory, at kT/h over the highest in free energy of the top and the two sides, with no tunnelling, diffusion or count of equivalent paths. Where two fragments meet, a constant is per site, and is to be multiplied by both coverages. The adsorbate's atoms vibrate harmonically on a rigid slab, with imaginary modes and those under 50 cm⁻¹ raised to that, which understates the entropy of what is loosely bound.", "°C": [200, 300, 400], "forward": {"rev-vdW-DF2_zero_point_change_to_the_top_eV": -0.01, "rev-vdW-DF2_prefactor_over_the_top_at_300_°C_per_s": "4.2e+12", "log10_rate_constant_per_s": {"rev-vdW-DF2": [8.3, 9.1, 9.7], "r²SCAN+rVV10": [7.7, 8.6, 9.2], "optB88-vdW": [8.3, 9.1, 9.7], "RPBE": [7.4, 8.4, 9.0], "range": [0.9, 0.7, 0.7], "range_without_RPBE": [0.6, 0.5, 0.5]}}, "backward": {"rev-vdW-DF2_zero_point_change_to_the_top_eV": 0.01, "rev-vdW-DF2_prefactor_over_the_top_at_300_°C_per_s": "3.3e+12", "log10_rate_constant_per_s": {"rev-vdW-DF2": [10.1, 10.5, 10.8], "r²SCAN+rVV10": [9.8, 10.3, 10.6], "optB88-vdW": [9.9, 10.4, 10.7], "RPBE": [10.3, 10.7, 11.0], "range": [0.5, 0.4, 0.4], "range_without_RPBE": [0.3, 0.2, 0.2]}}}, "in_rev-vdW-DF2": {"apart": {"SiH2Cl*": "Si to 3 Ni and 1 Si; H to 1 Ni (×2)", "Cl*": "Cl to 2 Ni", "SiH2*": "Si to 3 Ni and 2 Si; H to 1 Ni"}, "along_the_path": {"before": {"eV_against_the_top_on_the_structures_mesh": -0.29, "parting_Si1–Cl4_Å": 2.22, "bonded": "Si to 3 Ni; H to 1 Ni; Cl to 1 Ni"}, "top": {"eV_against_the_top_on_the_structures_mesh": 0.0, "parting_Si1–Cl4_Å": 2.62, "bonded": "Si to 3 Ni; H to 1 Ni; Cl to 2 Ni"}, "after": {"eV_against_the_top_on_the_structures_mesh": -0.12, "parting_Si1–Cl4_Å": 3.38, "bonded": "Si to 3 Ni and 2 Si; H to 1 Ni; Cl to 2 Ni"}}, "at_the_top": {"bonds_to_the_slab_Å": {"Si1–Ni(s)": [2.2, 2.23, 2.44], "H2–Ni(s)": [1.6], "Cl4–Ni(s)": [2.25, 2.56]}, "own_bonds_Å": {"Si1–H2": 1.68, "Si1–H3": 1.49, "Si1–Cl4": 2.62}, "bader_charge_e": -0.02, "bader_charges_e": {"Si1": 1.56, "H2": -0.46, "H3": -0.61, "Cl4": -0.51}, "work_function_eV": {"clean": 4.95, "with_it": 5.01}, "d_band_centre_of_the_bonded_atoms_when_clean_eV": -1.55, "largest_move_of_a_slab_atom_Å": 0.5, "wavenumbers_cm-1": "91i 81 116 243 293 298 458 545 664 1104 1567 2142", "structure_Å": "Si1 0.00 0.00 1.10; H2 1.61 -0.19 1.54; H3 -0.70 -0.57 2.29; Cl4 0.23 2.49 1.87; Ni(s) -0.27 -0.19 -1.32; Ni(s) -0.91 1.76 0.07; Ni(s) 1.79 -0.70 0.03; Ni(s) 0.85 3.59 -0.37"}}, "run_times": ["a search for a fragment's poses with the learned potential PET-MAD (76 atoms): 160 s on 16 vCPUs (AMD EPYC).", "a search for a step's saddles with the learned potential PET-MAD (76 atoms): 422 s on 16 vCPUs (AMD EPYC).", "rev-vdW-DF2 search for a saddle and its ends in our DFT code, with the learned potential PET-MAD choosing the steps (76 atoms): 293 s on 16 vCPUs (AMD EPYC).", "rev-vdW-DF2 relaxation of a slab in our DFT code (72 atoms): 23 s on 16 vCPUs (AMD EPYC).", "rev-vdW-DF2 single point on a slab in our DFT code, with a search for lower electronic states, 3 runs (72 to 76 atoms): 21 to 234 s each on 16 vCPUs (AMD EPYC).", "r²SCAN+rVV10 single point on a slab in our DFT code, with a search for lower electronic states, 2 runs (72 to 76 atoms): 89 to 104 s each on 16 vCPUs (AMD EPYC).", "optB88-vdW single point on a slab in our DFT code, with a search for lower electronic states, 2 runs (72 to 76 atoms): 32 to 60 s each on 16 vCPUs (AMD EPYC).", "RPBE single point on a slab in our DFT code, with a search for lower electronic states, 2 runs (72 to 76 atoms): 26 to 47 s each on 16 vCPUs (AMD EPYC).", "searches for saddles and their ends with a learned potential, and not DFT (76 atoms): 22 s on one shared H100.", "rev-vdW-DF2 force constants of an adsorbate by finite differences in our DFT code (76 atoms): 239 s on 16 vCPUs (AMD EPYC)."]}